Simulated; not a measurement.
{"formula": "CoRh2Ir", "space_group": "I4/mmm", "property": "orbital make-up of the electronic states", "method": {"name": "r²SCAN, with Löwdin's projections of the states", "program": "our DFT code", "known_error": "In our tests on 61 crystals, our DFT code and VASP agreed within 0.05 eV on a centre and 1 point on a share nine times in ten, but another choice of orbitals often changes a share by 10 to 60% of itself, and typically moves a centre by 0.1 eV, or by 0.3 for an early metal's d and 0.7 for a metal's p."}, "notes": ["Our DFT code projects the states on free atoms' orbitals, made orthogonal by Löwdin's method, and our own script averages over energy, so counts and shares are approximate.", "A shell's centre is the mean energy of the middle 80% of its filled states, over all its element's atoms, and its marks are the means around their 10% and 90% points. Its count includes its share of the bonds, so a formally empty shell has one too.", "Energies are from the Fermi level, and states are counted down to −12 eV. A shell may have gaps between its marks, so its centre is a mean and needn't be a level. Weight in a distant band can pull a mark far out, and the centre too.", "Densities of states are of both spins, and are converged to about 5%, except beside narrow peaks and in dips. Those at the Fermi level are averaged over about 0.1 eV, so beside a steep edge they take in its tail.", "The rest of the states lies in shells that aren't named, such as most elements' outer s, or in no orbital, as between the atoms. Most metals' empty p shells aren't projected on, so their neighbours' counts and shares take in part of that weight.", "These states are calculated without spin–orbit coupling, which would split Ir 5d.", "The remaining notes are on the crystal's structure and ground state.", "r²SCAN puts the magnetic metals Cr, Fe and Co too low in energy beside many of their compounds, so one that has been made can seem unstable, most of all where that element is among its competing phases.", "r²SCAN can give a metal moments that are too large, or that the real one lacks, and can choose the wrong order."], "caution": "The crystal's structure or ground state is in some doubt; see the notes after the results.", "values": {"filled_shells": {"Co 3d": {"electrons_per_atom": 7.6, "centre_eV": -2.79, "lower_mark_eV": -5.2, "upper_mark_eV": -0.6}, "Rh 4d": {"electrons_per_atom": 8.2, "centre_eV": -3.21, "lower_mark_eV": -5.8, "upper_mark_eV": -0.8}, "Ir 5d": {"electrons_per_atom": 7.9, "centre_eV": -3.54, "lower_mark_eV": -5.8, "upper_mark_eV": -0.8}}, "states_at_the_fermi_level_per_eV_per_atom": 0.89, "mean_states_per_eV_per_atom_in_ranges_from_the_fermi_level": {"−1.5 to 0 eV": 1.26, "−0.3 to 0 eV": 1.06, "0 to 0.3 eV": 0.9, "0 to 1.5 eV": 1.09}, "shares_at_the_fermi_level_percent": {"Rh 4d": 42, "Co 3d": 33, "Ir 5d": 17, "the rest": 8}, "states_at_the_fermi_level_per_eV_per_atom_of_its_element": {"Co 3d": 1.17, "Rh 4d": 0.74, "Ir 5d": 0.62}}, "structure": {"cell": {"a": 3.756, "c": 7.524}, "sites": [["Co", "2a", 0, 0, 0], ["Rh", "4d", 0, 0.5, 0.25], ["Ir", "2b", 0, 0, 0.5]], "relaxed_in": "r²SCAN", "starting_structure": "a calculated one from the Alexandria database"}, "ground_state": {"method": "r²SCAN", "program": "our DFT code", "energy_above_hull_meV_per_atom": 41, "magnetic_order": "antiferromagnetic"}, "notes_on_the_results": {"notes": ["Within 1.5 eV of the Fermi level the density of states, per eV and atom and averaged over about 0.1 eV, is highest (1.68) at +0.75 eV. Within 1.5 eV of the Fermi level it is lowest (0.33) at the upper end of that range.", "The remaining notes are on the crystal's structure and ground state.", "In its magnetic order, a distortion strains the crystal by up to 0.3% and shifts atoms by up to 0.01 Å, which is averaged out in the structure that is given."]}, "run_times": {"this_property": ["Our DFT code, r²SCAN single point with density of states (8 atoms, 11×11×11 k-mesh, 20×20×20 k-mesh for the density of states, spin-polarised): 3.5 min on 16 vCPUs (AMD EPYC)."]}}